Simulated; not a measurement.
{"formula": "BaCaAsF", "space_group": "P4/nmm", "property": "refractive index and optical absorption", "method": {"name": "r²SCAN+rVV10 by independent particles, moved to HSE06's gap, without excitons, local fields, phonons or spin–orbit coupling", "program": "dft", "known_error": "In our tests on 54 crystals with direct gaps over 1.2 eV, it missed the refractive index measured below the gap by 3% on average, while Abbe numbers were about a quarter too high, and absorption near the edge was often only half the measured."}, "notes": ["The onsets share the error of HSE06's gap. In our tests on 150 semiconductors to which it gave 1 to 4 eV, HSE06 missed the measured gap by 0.3 eV on average, and was up to about 1 eV too narrow in ionic ones.", "The remaining notes are on the crystal's structure and ground state.", "The gap in r²SCAN+rVV10 is typically 20 to 30% too narrow, by our tests."], "caution": "Some of these results are doubtful; see the notes after them.", "structure": {"origin_choice": 2, "cell": {"a": 4.746, "c": 9.325}, "sites": [["Ba", "2c", 0.25, 0.25, 0.3706], ["Ca", "2a", 0.75, 0.25, 0], ["As", "2c", 0.25, 0.25, 0.8191], ["F", "2b", 0.75, 0.25, 0.5]], "relaxed_in": "r²SCAN+rVV10", "starting_structure": "a calculated one from the Alexandria database"}, "values": {"refractive_index_at_long_wavelengths": 2.35, "electronic_permittivity": 5.52, "refractive_index_at_589_nm": 2.63, "refractive_index_at_589_nm_by_polarisation": {"across c": 2.6, "along c": 2.68}, "birefringence_at_long_wavelengths": 0.003, "birefringence_at_589_nm": 0.077, "abbe_number": null, "onset_of_direct_absorption_at_1_per_μm_eV": 2.43, "onset_above_band_gap_eV": 0.25, "onset_of_direct_absorption_at_10_per_μm_eV": 2.76, "direct_absorption_at_589_nm_per_μm": 0, "efficiency_of_an_ideal_solar_cell_0.5_μm_thick_by_direct_absorption_percent": 12.1}, "ground_state": {"method": "r²SCAN+rVV10", "program": "dft", "energy_above_hull_meV_per_atom": 70, "magnetic_order": "none"}, "notes_on_the_results": {"notes": ["Every transition is moved up by 0.39 eV, which makes the least direct gap 2.42 eV, as in HSE06. The band gap in HSE06 is 2.18 eV, and without phonons nothing is absorbed between the two.", "The transition across r²SCAN+rVV10's least direct gap, at M, is weak: its Kane energy 2|p|²/m is 0.57 eV, as a mean over polarisations (0.00 across c and 1.7 along c). Several states lie at each end, and the Kane energy is summed over those at one end. The first transition at that point whose mean Kane energy is 1 eV or more lies 1.36 eV higher.", "The polarisations' onsets lie close together: their spread, from where one reaches 1 per μm to where all do, is 0.07 eV.", "Up to 9 eV, the mean ε₂, smoothed by 0.1 eV, has a peak of 11 at 4.4 eV.", "The mean index rises by 0.3829 from 656 to 486 nm, for an Abbe number of 4.3, which doesn't count, since the crystal absorbs at or near those wavelengths.", "Sunlight (AM1.5G) offers 11.0 mA/cm² above the band gap of 2.18 eV, of which a film 500 nm thick on a mirror, with no reflection at its front, absorbs 7.1 by direct transitions. With only the radiative loss of a perfect absorber with that gap, a film's efficiency would be 12.1%.", "Spin–orbit coupling, which is left out, narrows the band gap by 0.08 eV, and may move the onsets by as much."]}, "run_times": {"this_property": ["HSE06 single point with band energies (8 atoms, 75 k-points, bands at 5 k-points): 17 s on 16 vCPUs (AMD EPYC).", "r²SCAN+rVV10 single point with independent-particle optics (8 atoms, 72 k-points, 101 bands, k·p interpolation between the k-points): 32 s on 4 vCPUs (AMD EPYC).", "r²SCAN+rVV10 single point with independent-particle optics (8 atoms, 72 k-points, 1 k-point for the optics, 35 empty bands): 14 s on 4 vCPUs (AMD EPYC).", "Together these used 7.6 vCPU-minutes."]}}